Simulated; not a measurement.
{"formula": "ZrMn2Ni9", "space_group": "P4/mmm", "property": "orbital make-up of the electronic states", "method": {"name": "r²SCAN, with Löwdin's projections of the states", "program": "our DFT code", "known_error": "In our tests on 61 crystals, our DFT code and VASP agreed within 0.05 eV on a centre and 1 point on a share nine times in ten, but another choice of orbitals often changes a share by 10 to 60% of itself, and typically moves a centre by 0.1 eV, or by 0.3 for an early metal's d and 0.7 for a metal's p."}, "notes": ["Our DFT code projects the states on free atoms' orbitals, made orthogonal by Löwdin's method, and our own script averages over energy, so counts and shares are approximate.", "A shell's centre is the mean energy of the middle 80% of its filled states, over all its element's atoms, and its marks are the means around their 10% and 90% points. Its count includes its share of the bonds, so a formally empty shell has one too.", "Energies are from the Fermi level, and states are counted down to −12 eV, or −17 for Zr 4d. A shell may have gaps between its marks, so its centre is a mean and needn't be a level. Weight in a distant band can pull a mark far out, and the centre too.", "Densities of states are of both spins, and are converged to about 5%, except beside narrow peaks and in dips. Those at the Fermi level are averaged over about 0.1 eV, so beside a steep edge they take in its tail.", "The rest of the states lies in shells that aren't named, such as most elements' outer s, or in no orbital, as between the atoms. Most metals' empty p shells aren't projected on, so their neighbours' counts and shares take in part of that weight.", "The remaining notes are on the crystal's structure and ground state.", "r²SCAN can give a metal moments that are too large, or that the real one lacks, and can choose the wrong order."], "values": {"filled_shells": {"Zr 4d": {"electrons_per_atom": 3.3, "centre_eV": -3.17, "lower_mark_eV": -4.9, "upper_mark_eV": -1.0}, "Mn 3d": {"electrons_per_atom": 5.7, "centre_eV": -2.6, "lower_mark_eV": -4.6, "upper_mark_eV": -0.8}, "Ni 3d": {"electrons_per_atom": 8.8, "centre_eV": -2.09, "lower_mark_eV": -3.8, "upper_mark_eV": -0.8}}, "states_at_the_fermi_level_per_eV_per_atom": 0.53, "mean_states_per_eV_per_atom_in_ranges_from_the_fermi_level": {"−1.5 to 0 eV": 1.81, "−0.3 to 0 eV": 0.6, "0 to 0.3 eV": 0.56, "0 to 1.5 eV": 0.48}, "shares_at_the_fermi_level_percent": {"Ni 3d": 69, "Mn 3d": 8, "Zr 4d": 6, "the rest": 17}, "states_at_the_fermi_level_per_eV_per_atom_of_its_element": {"Zr 4d": 0.35, "Mn 3d": 0.25, "Ni 3d": 0.49}}, "structure": {"cell": {"a": 3.622, "c": 10.771}, "sites": [["Zr", "1a", 0, 0, 0], ["Mn", "2g", 0, 0, 0.3406], ["Ni", "1c", 0.5, 0.5, 0], ["Ni", "2e", 0, 0.5, 0.5], ["Ni", "2h", 0.5, 0.5, 0.3375], ["Ni", "4i", 0, 0.5, 0.1776]], "relaxed_in": "r²SCAN", "starting_structure": "a calculated one from the Alexandria database"}, "ground_state": {"method": "r²SCAN", "program": "our DFT code", "energy_above_hull_meV_per_atom": 37, "magnetic_order": "ferromagnetic"}, "notes_on_the_results": {"notes": ["Within 1.5 eV of the Fermi level the density of states, per eV and atom and averaged over about 0.1 eV, is highest (2.77) at −1.05 eV. Within 1.5 eV of the Fermi level it is lowest (0.20) at +0.65 eV."]}, "run_times": {"this_property": ["Our DFT code, r²SCAN single point with density of states (12 atoms, 400 k-points, 1,944-point k-mesh for the density of states, spin-polarised): 72 s on 16 vCPUs (AMD EPYC)."]}}